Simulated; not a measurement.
{"formula": "PbO", "space_group": "I4/m", "property": "band gap", "method": {"name": "HSE06, without phonons or spin–orbit coupling, but for the values that name the coupling", "program": "dft", "known_error": "In our tests on 150 semiconductors to which it gave 1 to 4 eV, HSE06 missed the measured gap by 0.3 eV on average, and was up to about 1 eV too narrow in ionic ones."}, "notes": ["HSE06's band edges were sought on its k-mesh, at points where the ground state's bands lie at or near their edges, and where its own levels pointed to a narrower gap. So a place that symmetry doesn't fix is usually taken from those bands, and is only rough.", "The change that spin–orbit coupling makes to the gap is from HSE06 made self-consistent with it.", "Coordinates of k are in the reciprocal axes of the conventional cell."], "caution": "The crystal's structure or ground state is in some doubt; see the notes after the results.", "values": {"band_gap_eV": 2.08, "gap_type": "indirect", "valence_top_at": "near k = (0, 0, 0.22)", "conduction_bottom_at": "zone-boundary point k = (0.5, 0.5, 0)", "least_direct_gap_eV": 2.39, "least_direct_gap_at": "Γ", "band_gap_with_spin_orbit_eV": 2.04, "least_direct_gap_with_spin_orbit_eV": 2.39}, "measured": ["Measured on PbO (α, P4/nmm): band gap 1.96 eV (direct).", "Measured on PbO (tetragonal alpha-PbO, P4/nmm): band gap 1.9 eV (optical measurement).", "Measured on PbO (P4/nmm): smallest direct gap 2.84 eV (300 K, optical absorption)."], "structure": {"cell": {"a": 10.194, "c": 3.454}, "sites": [["Pb", "8h", 0.066, 0.2575, 0], ["O", "8h", 0.1295, 0.6437, 0]], "relaxed_in": "r²SCAN+rVV10", "starting_structure": "a calculated one from the Alexandria database"}, "ground_state": {"method": "r²SCAN+rVV10", "program": "dft", "energy_above_hull_meV_per_atom": 124, "band_gap_eV": 1.61, "band_gap_with_spin_orbit_eV": 1.56, "magnetic_order": "none"}, "notes_on_the_results": {"notes": ["The remaining notes are on the crystal's structure and ground state.", "The crystal lies 124 meV per atom above another structure of this formula, a measured one (COD 9012701) in space group P4/nmm."]}, "run_times": {"this_property": ["HSE06 single point with band energies, 2 runs (8 atoms): 7 s (24 k-points, bands at 2 k-points) and 14 s (81 k-points, bands at 4 k-points) on 16 vCPUs.", "HSE06+SOC single point with band energies (8 atoms, 24 k-points, bands at 2 k-points): 46 s on 16 vCPUs (AMD EPYC).", "Together these used 18 vCPU-minutes."]}}